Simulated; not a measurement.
{"title": "Condensation, on AlN(10-10), with one NH₂ on each top Al and one H on each top N: first SiCl₄ binds at N–H and loses Cl as HCl; then NH₃ replaces the grafted group's Cl with NH₂, releasing HCl (three times); and in this step the grafted group loses NH₂ as NH₃ to another N–H", "sort": "condensation", "process": "Steps of this sort occur in a film's cross-linking during atomic layer deposition. These molecules and this surface are one of many combinations that were calculated for comparison, and need not be a working process.", "equation": "N–H* + N–Si(NH₂)₃* → (N)₂Si(NH₂)₂* + NH₃", "notation": "A star marks what is bound to the surface. The atoms before a grafted atom count the surface's hydrogens that its ligands have taken, and it may be bonded to more.", "surface": "AlN(10-10), with one NH₂ on each top Al and one H on each top N, carrying the product of N–H* + SiCl₄ → N–SiCl₃* + HCl, and then of N–SiCl₃* + NH₃ → N–SiCl₂(NH₂)* + HCl, and then of N–SiCl₂(NH₂)* + NH₃ → N–SiCl(NH₂)₂* + HCl, and then of N–SiCl(NH₂)₂* + NH₃ → N–Si(NH₂)₃* + HCl. Its Si atom is bonded to one NH of the face's own", "molecules": ["SiCl₄, silicon tetrachloride", "NH₃, ammonia"], "series": [{"series": "on several surfaces: first SiCl₄ binds at X–H and loses Cl as HCl; then NH₃ replaces the grafted group's Cl with NH₂, releasing HCl (three times); and in this step the grafted group loses NH₂ as NH₃ to another X–H", "what_changes": "the surface", "here": "AlN(10-10), with one NH₂ on each top Al and one H on each top N"}, {"series": "on AlN(10-10), with one NH₂ on each top Al and one H on each top N: first MCl₄ binds at N–H and loses Cl as HCl; then NH₃ replaces the grafted group's Cl with NH₂, releasing HCl (three times); and in this step the grafted group loses NH₂ as NH₃ to another N–H", "what_changes": "the central atom M", "here": "Si"}], "method": {"slab": "The slab was cut from the bulk crystal, with 4 bilayers and the same ending on its back. That and the lowest 2 bilayers are held. The best arrangements from annealing with the learned potential PET-MAD-S were at most 0.01 eV lower in DFT. The cell has r²SCAN+rVV10's own lattice constants. For this record DFT relaxed all but the 72 held atoms of the slab's 153 (Al₄₈SiN₆₃H₄₁), in a periodic cell of 10.56 by 9.95 Å at 118° (0.93 nm²) that is 30 Å high. Any DFT that went into making the slab beforehand, as for its lattice constants, was done in our DFT code, another plane-wave PAW code.", "dft": "Plane-wave PAW DFT in VASP 6.6.1, with a cutoff of 500 eV, the Γ point alone, Gaussian smearing of 0.01 eV and a dipole correction. Each gas is one molecule in a box, at the same cutoff. The PAW datasets are VASP's Al, H_GW, N_GW_new and Si, whose projectors are applied in real space on slabs. Structures were converged on r²SCAN+rVV10's own forces, to 0.03 eV/Å unless a doubt says otherwise, by our optimiser, in which a learned potential only chooses the next point. Each energy is then a single point from a fresh start, with its total moment held at a whole number. Where a closed shell on a slab had orbitals that polarise easily, or a narrow gap, a start with opposed moments was tried too, and a triplet if that won, if the gap was narrow or, in r²SCAN+rVV10, if one atom had filled and empty levels close together. A molecule with a small gap was tried at other total moments. Other methods began from r²SCAN+rVV10's moments, and on a slab kept an open shell's total. The lowest state is given, and that search can miss a lower one. The values in HSE06-D3(BJ), rev-vdW-DF2 and RPBE are such single points on r²SCAN+rVV10's structures, and not those methods' own minima or saddles. RPBE has no dispersion term, so can put a state that dispersion binds, as it does a large adsorbed molecule, far too high. Short launches in RPBE start each run, seed its spins, and print the charges of r²SCAN+rVV10's orbitals, which they then hold still. Their energies and forces, of which VASP can warn, aren't used.", "search": "Paths were searched with the potential PET-MAD (PET-MAD-S 1.6, learned from r²SCAN without spin), with D3(BJ) added. From 33 choices of reacting atoms it relaxed 224 poses with the bonds half made, tried to climb from 32 of them to saddles, and drove the bonds from 20 other starts, and found 29 paths, repeats included. The choices were of these sorts: at an NH bonded to three Al, with that group's own hydrogen; at an NH₂ bonded to one Al, with that group's own hydrogen; at an NH bonded to three Al, with the proton of a neighbour, an NH₂ bonded to one Al; at an NH₂ bonded to one Al, with the proton of a neighbour, an NH₂ bonded to one Al; at an NH bonded to three Al, with the proton of a neighbour, an NH bonded to three Al; at an NH₂ bonded to one Al, with the proton of a neighbour, an NH bonded to three Al. A second learned potential made 187 further searches for saddles. 6 of the lowest paths were then tried in DFT. The record gives one that runs downhill from the gas if there is one, and otherwise the lowest, preferring those without side reactions. Each saddle has a negative curvature in DFT, and was followed down on both sides. A lower path, or another reaction altogether, may exist.", "zero_point_terms": "They are harmonic, from the vibrations of 20 atoms at and around the reacting bonds, with all the others held. Each is for r²SCAN+rVV10's own states, and needn't suit a method whose value is between others. DFT's are from central differences of 0.03 Å, which soften the turning of an X–H, so that a free H₂'s or HF's reads up to about 200i cm⁻¹. "}, "known_errors": ["This sort of step hasn't been checked against measurements. Where 17 of our saddles' energies from the gas were set against experiments, mostly for small molecules on silicon and metals, r²SCAN+rVV10 was off by 0.38 eV on average (70% of their mean size), and too low in 16. On the same structures the error was 0.30 eV (55%) in rev-vdW-DF2, 0.28 eV (51%) in RPBE. These checks, and any counts of repeated searches, are from calculations in our DFT code, another code. On our DFT code's structures for 81 cases, VASP's barriers and energies differed from that code's by a mean 0.016 eV in r²SCAN+rVV10 (1.4% of their mean size), by 0.009 eV or less in HSE06-D3(BJ) and RPBE (under 1%), and by 0.031 eV in rev-vdW-DF2 (3%). In the 38 quickest of 64 cases that were repeated whole, r²SCAN+rVV10's values differed by a median 0.013 eV (1%). But three of those searches ended with another path or site, and had values up to fourfold, or 1.5 eV, apart.", "In 97 random steps of this kind, searched with one potential, a second search with twice the tries found a path more than 0.1 eV lower, or one with no barrier, in 16, where barriers averaged 0.9 eV. Three slower ones hadn't ended, and neither search can find a mechanism that wasn't among its routes.", "In our DFT code, a finer k-mesh moved barriers and reaction energies by under 0.01 eV on average (under 1%), and by 0.17 eV at most.", "Energies are electronic ones, extrapolated to no smearing, with no zero-point, thermal or entropy terms and no spin–orbit coupling. They hold for this slab and coverage, and the slab's size wasn't varied for this case."], "doubts": ["Some of these results are doubtful; see the notes after them."], "reacting_bonds": {"site_and_mechanism": "at an NH₂ bonded to one Al, with the proton of a neighbour, an NH bonded to three Al", "bonds_to_form": ["H118–N145", "Si144–N108"], "bonds_to_break": ["N95–H118"], "bonds_free_to_break_or_stay": ["Si144–N145"]}, "outcome": "Two saddles were found on the path.", "values": [{"quantity": "barrier", "definition": "The energy of saddle 2 less that of the surface before the step. It's the path's largest rise from a minimum to a later saddle.", "eV": {"r²SCAN+rVV10": 1.24, "HSE06-D3(BJ)": 1.23, "rev-vdW-DF2": 1.14, "RPBE": 1.13}, "agreement": "The slab's 3 methods with dispersion span 0.10 eV, or 8% of r²SCAN+rVV10's value.", "zero_point_term_to_add_eV": {"r²SCAN+rVV10": 0.07}}, {"quantity": "reverse barrier", "definition": "The energy of saddle 2 less that of the path's end. It's the largest such rise on the way back from the path's end.", "eV": {"r²SCAN+rVV10": 0.82, "HSE06-D3(BJ)": 0.85, "rev-vdW-DF2": 0.76, "RPBE": 0.78}, "agreement": "The slab's 3 methods with dispersion span 0.09 eV, or 11% of r²SCAN+rVV10's value.", "zero_point_term_to_add_eV": {"r²SCAN+rVV10": 0.05}}, {"quantity": "reaction energy", "definition": "The energy of the products apart less that of the surface before the step. It's negative where the step releases energy. The surface after was relaxed from this path's end, and may not be in its lowest form.", "eV": {"r²SCAN+rVV10": 0.89, "HSE06-D3(BJ)": 0.84, "rev-vdW-DF2": 0.78, "RPBE": 0.23}, "agreement": "The slab's 3 methods with dispersion agree on the sign, and span 0.11 eV, or 12% of r²SCAN+rVV10's value. RPBE, without dispersion, has the same sign as r²SCAN+rVV10.", "zero_point_term_to_add_eV": {"r²SCAN+rVV10": -0.07}}, {"quantity": "reaction energy to the lowest product found", "definition": "The same equation's energy, to the lowest product of a separate search over sites and conformers, which a learned potential proposed and DFT relaxed. No path to that product was calculated. This case's series take this value. Its route or site, before it relaxed: at an NH₂ bonded to one Al, with that group's own hydrogen. In it N97 is bonded to H99, Si144 and Al85; Si144 is bonded to N103, N148, N97 and N145.", "eV": {"r²SCAN+rVV10": 0.13, "HSE06-D3(BJ)": 0.07, "rev-vdW-DF2": 0.07, "RPBE": -0.44}, "agreement": "The slab's 3 methods with dispersion agree on the sign, and span 0.06 eV, or 46% of r²SCAN+rVV10's value. RPBE, without dispersion, has the opposite sign to r²SCAN+rVV10."}, {"quantity": "reaction energy before anything leaves", "definition": "The energy of the path's end less that of the surface before the step.", "eV": {"r²SCAN+rVV10": 0.41, "HSE06-D3(BJ)": 0.39, "rev-vdW-DF2": 0.38, "RPBE": 0.35}, "agreement": "The slab's 3 methods with dispersion agree on the sign, and span 0.03 eV, or 7% of r²SCAN+rVV10's value. RPBE, without dispersion, has the same sign as r²SCAN+rVV10.", "zero_point_term_to_add_eV": {"r²SCAN+rVV10": 0.02}}, {"quantity": "desorption energy of what leaves", "definition": "The energy of the products apart less that of the path's end. It includes the surface's relaxation afterwards, and no barrier to it was searched for.", "eV": {"r²SCAN+rVV10": 0.48, "HSE06-D3(BJ)": 0.46, "rev-vdW-DF2": 0.41, "RPBE": -0.11}, "agreement": "The slab's 3 methods with dispersion agree on the sign, and span 0.07 eV, or 15% of r²SCAN+rVV10's value. RPBE, without dispersion, has the opposite sign to r²SCAN+rVV10.", "zero_point_term_to_add_eV": {"r²SCAN+rVV10": -0.09}}], "rate_constants": {"about": "log₁₀ of rates in s⁻¹ over one saddle at one site, by harmonic transition-state theory. Each takes its method's energies, and r²SCAN+rVV10's quantum vibrations of the atoms that the zero-point terms cover, with those under 50 cm⁻¹ raised to that. The spread is that of the methods with dispersion. It isn't the whole error, since tunnelling, other paths, anharmonic motion and the other atoms' entropy are left out. None is given where a barrier is too low for the theory, or from a molecule that the method binds by under 3kT. They haven't been checked against measurements, and aren't rates of growth or etching.", "tables": [{"of": "From the surface before the step over saddle 2.", "rates": [{"celsius": 100, "log10_per_second": {"r²SCAN+rVV10": -5.7, "HSE06-D3(BJ)": -5.6, "rev-vdW-DF2": -4.3, "RPBE": -4.2}, "spread_in_decades": 1.4}, {"celsius": 200, "log10_per_second": {"r²SCAN+rVV10": -2.0, "HSE06-D3(BJ)": -1.9, "rev-vdW-DF2": -0.9, "RPBE": -0.8}, "spread_in_decades": 1.1}, {"celsius": 300, "log10_per_second": {"r²SCAN+rVV10": 0.4, "HSE06-D3(BJ)": 0.4, "rev-vdW-DF2": 1.2, "RPBE": 1.4}, "spread_in_decades": 0.8}, {"celsius": 400, "log10_per_second": {"r²SCAN+rVV10": 2.0, "HSE06-D3(BJ)": 2.1, "rev-vdW-DF2": 2.8, "RPBE": 2.9}, "spread_in_decades": 0.8}]}, {"of": "Backwards from the path's end over saddle 2. The molecule can desorb instead, so this doesn't rank gases by how readily they react.", "rates": [{"celsius": 100, "log10_per_second": {"r²SCAN+rVV10": -0.2, "HSE06-D3(BJ)": -0.5, "rev-vdW-DF2": 0.6, "RPBE": null}, "spread_in_decades": 1.1}, {"celsius": 200, "log10_per_second": {"r²SCAN+rVV10": 2.2, "HSE06-D3(BJ)": 2.0, "rev-vdW-DF2": 2.8, "RPBE": null}, "spread_in_decades": 0.8}, {"celsius": 300, "log10_per_second": {"r²SCAN+rVV10": 3.7, "HSE06-D3(BJ)": 3.6, "rev-vdW-DF2": 4.3, "RPBE": null}, "spread_in_decades": 0.7}, {"celsius": 400, "log10_per_second": {"r²SCAN+rVV10": 4.8, "HSE06-D3(BJ)": 4.7, "rev-vdW-DF2": 5.3, "RPBE": null}, "spread_in_decades": 0.6}]}]}, "notes": ["Where two minima follow each other on the path, the saddle between them wasn't located. They can differ in conformation or in bonding.", "The first search's path had its top at +1.24 eV from the surface before the step in r²SCAN+rVV10, and a saddle at which none of the step's bonds was clearly changing. So the search was repeated from another seed. That gave a path whose saddles and end reach +1.24 eV, and whose last energy, with any further reactions, is +0.89 eV. It was less sound or not clearly better, so this record gives the first. The first's last energy is +0.89 eV.", "HSE06-D3(BJ)'s exact exchange is on VASP's coarser grid (PRECFOCK = Fast). "], "states": {"about": "All of these are r²SCAN+rVV10's, unless a key names another method. An atom's number is its place in the cell, and a bonded neighbour is any atom within about 1.3 times the sum of the covalent radii, which at a saddle can be a mere contact. Energies count from the surface before the step, with any arriving gas far away. An imaginary wavenumber is from DFT's curvature along a direction that the optimiser's model gave, so its size is roughly a lower limit. Stiff vibrations are the harmonic ones above 1300 cm⁻¹, of the atoms around the reacting bonds alone. A slab's gap and edges are those of the whole thin slab at its k-points, surface states and underside included, so they aren't the material's own. Where a molecule has no bound empty level, its LUMO is a state of its box. The dipole is the whole cell's, and is positive where its positive end is on top. Bader's charges are from VASP's smooth valence density, in basins that critic2 found, and in tests lay up to 0.23 e from those of our DFT code (about 6% of Si's, and 10% of H's). ", "in_order": [{"state": "the surface before the step", "is": "a minimum", "energy_eV": 0.0, "lengths_Å": {"H118–N145": 4.62, "Si144–N108": 3.6, "N95–H118": 1.04, "Si144–N145": 1.73}, "bonded_neighbours_Å": {"N95": "H118 1.04, Al78 1.87, Al73 1.88, Al89 1.89", "N108": "H110 1.01, H109 1.01, Al89 1.83", "H118": "N95 1.04", "Si144": "N103 1.72, N148 1.72, N151 1.72, N145 1.73", "N145": "H147 1.01, H146 1.02, Si144 1.73"}, "bader_charges_e": {"N95": -2.1, "N108": -1.65, "H118": 0.47, "Si144": 3.1, "N145": -1.64}, "gap_eV": {"r²SCAN+rVV10": 4.07, "HSE06-D3(BJ)": 4.79}, "band_edges_from_the_vacuum_eV": {"r²SCAN+rVV10": {"highest_filled": -5.09, "lowest_empty": -1.03}, "HSE06-D3(BJ)": {"highest_filled": -5.78, "lowest_empty": -0.99}}, "dipole_e_Å": 0.09}, {"state": "the path's start", "is": "a minimum", "energy_eV": 0.01, "lengths_Å": {"H118–N145": 3.06, "Si144–N108": 3.56, "N95–H118": 1.03, "Si144–N145": 1.71}}, {"state": "saddle 1", "is": "a saddle", "energy_eV": 1.15, "lengths_Å": {"H118–N145": 1.32, "Si144–N108": 2.08, "N95–H118": 1.33, "Si144–N145": 1.86}, "angles_deg": {"N95–H118–N145": 170, "Si144–N145–H118": 118, "N145–Si144–N108": 82}, "imaginary_wavenumber_per_cm": 1069, "bonded_neighbours_Å": {"N95": "H118 1.33, Al78 1.85, Al73 1.85, Al89 1.86", "N108": "H110 1.01, H109 1.03, Al89 1.90, Si144 2.08", "H118": "N145 1.32, N95 1.33", "Si144": "N151 1.73, N103 1.74, N148 1.80, N145 1.86, N108 2.08", "N145": "H147 1.02, H146 1.02, H118 1.32, Si144 1.86"}, "bader_charges_e": {"N95": -2.22, "N108": -1.63, "H118": 0.49, "Si144": 3.1, "N145": -1.53}, "gap_eV": {"r²SCAN+rVV10": 3.72, "HSE06-D3(BJ)": 4.54}, "dipole_e_Å": 0.0}, {"state": "intermediate 1", "is": "a minimum", "energy_eV": 0.99, "lengths_Å": {"H118–N145": 1.06, "Si144–N108": 2.06, "N95–H118": 1.83, "Si144–N145": 1.91}}, {"state": "saddle 2", "is": "a saddle", "energy_eV": 1.24, "lengths_Å": {"H118–N145": 1.05, "Si144–N108": 1.95, "N95–H118": 1.9, "Si144–N145": 2.07}, "angles_deg": {"N95–H118–N145": 166, "Si144–N145–H118": 115, "N145–Si144–N108": 78}, "bonded_neighbours_Å": {"N95": "Al89 1.82, Al78 1.82, Al73 1.82", "N108": "H110 1.02, H109 1.03, Si144 1.95, Al89 1.95", "H118": "N145 1.05", "Si144": "N103 1.71, N151 1.76, N148 1.77, N108 1.95, N145 2.07", "N145": "H147 1.02, H146 1.03, H118 1.05, Si144 2.07"}, "bader_charges_e": {"N95": -2.32, "N108": -1.65, "H118": 0.51, "Si144": 3.09, "N145": -1.43}, "gap_eV": {"r²SCAN+rVV10": 3.56, "HSE06-D3(BJ)": 4.32}, "dipole_e_Å": 0.21}, {"state": "intermediate 2", "is": "a minimum", "energy_eV": 0.49, "lengths_Å": {"H118–N145": 1.02, "Si144–N108": 1.81, "N95–H118": 2.39, "Si144–N145": 3.22}}, {"state": "the path's end", "is": "a minimum", "energy_eV": 0.41, "lengths_Å": {"H118–N145": 1.03, "Si144–N108": 1.82, "N95–H118": 2.2, "Si144–N145": 3.91}, "bonded_neighbours_Å": {"N95": "Al89 1.81, Al73 1.82, Al78 1.82", "N108": "H110 1.03, H109 1.04, Si144 1.82, Al89 1.98", "H118": "N145 1.03", "Si144": "N103 1.69, N148 1.71, N151 1.72, N108 1.82", "N145": "H146 1.01, H147 1.02, H118 1.03"}, "bader_charges_e": {"N95": -2.33, "N108": -1.78, "H118": 0.46, "Si144": 3.1, "N145": -1.31}, "gap_eV": {"r²SCAN+rVV10": 3.66, "HSE06-D3(BJ)": 4.32}, "dipole_e_Å": 0.37}, {"state": "the surface after the step", "is": "a minimum", "lengths_Å": {"Si144–N108": 1.82}, "bonded_neighbours_Å": {"N95": "Al89 1.81, Al73 1.81, Al78 1.81", "N108": "H109 1.03, H110 1.03, Si144 1.82, Al89 1.98", "Si144": "N103 1.68, N148 1.71, N151 1.72, N108 1.82"}, "bader_charges_e": {"N95": -2.34, "N108": -1.77, "Si144": 3.1}, "gap_eV": {"r²SCAN+rVV10": 3.63, "HSE06-D3(BJ)": 4.29}, "band_edges_from_the_vacuum_eV": {"r²SCAN+rVV10": {"highest_filled": -4.55, "lowest_empty": -0.91}, "HSE06-D3(BJ)": {"highest_filled": -5.18, "lowest_empty": -0.89}}, "dipole_e_Å": 0.37}, {"state": "the leaving gas", "is": "a molecule of NH₃", "lengths_Å": {"H118–N145": 1.01}, "stiff_vibrations_per_cm": [1663, 1665, 3449, 3570, 3574], "bonded_neighbours_Å": {"H118": "N145 1.01", "N145": "H146 1.01, H118 1.01, H147 1.01"}, "bader_charges_e": {"H118": 0.4, "N145": -1.23}, "homo_lumo_gap_eV": {"r²SCAN+rVV10": 6.21, "HSE06-D3(BJ)": 6.75}}]}, "structures": {"about": "Positions in Å of the reacting groups and the atoms that hold them, with the vacuum along +z. The slab is periodic in its plane, so two bonded atoms may be printed a cell apart. The minima and saddles are r²SCAN+rVV10's.", "the path's start": "Al73 8.21 4.41 16.57; Al78 5.47 2.95 16.57; Al89 8.02 1.44 17.55; N95 7.14 3.12 17.42; N103 5.30 -0.51 19.30; N108 8.25 0.81 19.25; H109 8.50 1.40 20.04; H110 7.53 0.17 19.60; H118 6.94 3.51 18.36; Si144 5.03 0.41 20.73; N145 5.41 2.07 20.58; H146 4.69 2.74 20.34; H147 6.33 2.39 20.31; N148 3.35 0.29 21.15; N151 6.02 -0.22 21.98", "saddle 1": "Al73 8.17 4.37 16.64; Al78 5.50 2.95 16.58; Al89 7.99 1.47 17.46; N95 7.11 3.11 17.48; N103 5.75 -0.32 19.26; N108 8.07 0.93 19.29; H109 8.80 1.51 19.71; H110 8.36 -0.03 19.44; H118 6.69 2.98 18.74; Si144 6.32 0.85 20.42; N145 6.22 2.64 19.92; H146 5.26 2.98 20.00; H147 6.77 3.13 20.63; N148 4.85 0.80 21.46; N151 7.38 0.60 21.78", "saddle 2": "Al73 8.16 4.37 16.62; Al78 5.51 2.95 16.58; Al89 7.96 1.52 17.45; N95 7.11 3.13 17.44; N103 5.69 -0.38 19.25; N108 8.11 0.98 19.32; H109 8.64 1.77 19.73; H110 8.82 0.25 19.40; H118 6.54 2.81 19.22; Si144 6.63 0.41 20.45; N145 6.17 2.40 20.12; H146 5.16 2.58 20.12; H147 6.55 2.93 20.90; N148 5.57 0.51 21.86; N151 7.78 -0.55 21.36", "the path's end": "Al73 8.17 4.37 16.62; Al78 5.52 2.95 16.62; Al89 7.96 1.53 17.44; N95 7.12 3.14 17.46; N103 5.73 -0.45 19.24; N108 8.17 0.95 19.32; H109 8.19 1.87 19.82; H110 9.14 0.66 19.47; H118 7.68 3.73 19.51; Si144 7.03 -0.10 20.26; N145 8.16 3.64 20.41; H146 7.46 3.66 21.15; H147 8.74 4.46 20.53; N148 6.47 0.69 21.67; N151 8.03 -1.36 20.84"}, "notes_on_the_results": {"doubts": ["At saddle 2 none of the step's own bonds is clearly forming or breaking: each is either well beyond a bond's length or little changed by the unstable mode, in which H150 moves most. So it's either a very loose saddle or that of another motion on the way, such as a group's turning. Values that rest on it are this path's, and a better path may lie lower."]}, "run_times": ["search for the lowest product with the learned potential PET-MAD and D3(BJ), 5 runs (149 to 155 atoms): 506 to 771 s each on 16 vCPUs (AMD EPYC, Intel Xeon).", "first guesses at the step's saddles with the learned potential PET-MAD and D3(BJ), 6 runs (149 to 155 atoms): 559 to 810 s each on 16 vCPUs (AMD EPYC, Intel Xeon).", "relaxations with a learned potential, and not DFT, 5 runs (147 to 153 atoms): 26 to 61 s each on one shared H100.", "checks of the proposed structures with the learned potential PET-MAD and D3(BJ), 7 runs (149 to 155 atoms): 27 to 195 s each on 8 vCPUs (AMD EPYC, Intel Xeon).", "r²SCAN+rVV10 relaxation in VASP, with the learned potential PET-MAD choosing the steps, 27 runs (144 to 153 atoms): 206 to 1,036 s each on 32 vCPUs (AMD EPYC, Intel Xeon).", "r²SCAN+rVV10 single point in VASP, after a rough start in RPBE, 41 runs (144 to 153 atoms): 168 to 365 s each on 32 vCPUs (AMD EPYC, Intel Xeon).", "r²SCAN+rVV10 relaxation of a molecule in VASP, with the learned potential PET-MAD choosing the steps, 4 runs (4 to 5 atoms): 72 to 163 s each on 8 vCPUs (AMD EPYC, Intel Xeon).", "r²SCAN+rVV10 single point of a molecule in VASP, after a rough start in RPBE, 4 runs (4 to 5 atoms): 78 to 120 s each on 8 vCPUs (AMD EPYC, Intel Xeon).", "search for the step's paths with the learned potential PET-MAD and D3(BJ), 2 runs (153 atoms): 5,775 to 9,512 s each on 16 vCPUs (AMD EPYC).", "searches for saddles and their ends with a learned potential, and not DFT, 6 runs (153 atoms): 20 to 342 s each on one shared H100.", "turning groups about their bonds, with no energies, 2 runs: 2 to 3 s each on 4 vCPUs (AMD EPYC).", "r²SCAN+rVV10 search for saddles and their ends in VASP, with the learned potential PET-MAD choosing the steps, 4 runs (153 atoms): 4,646 to 8,376 s each on 32 vCPUs (AMD EPYC, Intel Xeon).", "relaxations with the learned potential PET-MAD and D3(BJ) (149 atoms): 53 s on 16 vCPUs (AMD EPYC).", "rev-vdW-DF2 single point in VASP, after a rough start in RPBE, 11 runs (149 to 153 atoms): 120 to 381 s each on 16 vCPUs (AMD EPYC, Intel Xeon).", "RPBE single point in VASP, after a rough start in RPBE, 11 runs (149 to 153 atoms): 88 to 581 s each on 16 vCPUs (AMD EPYC, Intel Xeon).", "HSE06-D3(BJ) single point in VASP, after a rough start in RPBE, 11 runs (149 to 153 atoms): 273 to 690 s each on 32 vCPUs (AMD EPYC, Intel Xeon).", "rev-vdW-DF2 single point of a molecule in VASP, after a rough start in RPBE, 2 runs (4 atoms): 33 to 35 s each on 8 vCPUs (AMD EPYC).", "RPBE single point of a molecule in VASP, after a rough start in RPBE, 2 runs (4 atoms): 20 to 22 s each on 8 vCPUs (AMD EPYC).", "HSE06-D3(BJ) single point of a molecule in VASP, after a rough start in RPBE, 2 runs (4 atoms): 31 s each on 8 vCPUs (AMD EPYC).", "r²SCAN+rVV10 force constants by finite differences in VASP, 10 runs (149 to 153 atoms): 4,759 to 9,014 s each on 32 vCPUs (AMD EPYC, Intel Xeon).", "r²SCAN+rVV10 force constants by finite differences in VASP, 2 runs (4 atoms): 486 to 504 s each on 8 vCPUs (AMD EPYC)."]}